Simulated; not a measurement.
{"formula": "Ca8PtIn2", "space_group": "C2/m", "property": "plasma frequency and Fermi velocity", "method": {"name": "r²SCAN", "program": "The DFT code and BoltzTraP2 26.3.1", "known_error": "In our tests on 28 metals, its plasma frequencies missed the measured ones by 13% in the median and were mostly too high, most of all in the magnets Fe and FeSn, at 1.7 and 2.6 times the measured."}, "notes": ["BoltzTraP2 interpolated the bands from 1352 irreducible k-points. The sums over the Fermi surface are at 300 K, without spin–orbit coupling. The plasma frequency is Drude's, unscreened. All electrons are taken to have one mean free path λ, which isn't calculated. Correlations that make electrons heavier are left out."], "structure": {"cell": {"a": 18.707, "b": 5.42, "c": 7.22, "beta": 108.54}, "sites": [["Ca", "4i", 0.0948, 0, 0.4201], ["Ca", "4i", 0.1496, 0, 0.9506], ["Ca", "4i", 0.2915, 0, 0.7104], ["Ca", "4i", 0.4787, 0, 0.2076], ["Pt", "2a", 0, 0, 0], ["In", "4i", 0.3195, 0, 0.2927]], "relaxed_in": "r²SCAN", "starting_structure": "a calculated one from the Alexandria database"}, "values": {"plasma_frequency_eV": 2.07, "rms_fermi_velocity_1e5_m_per_s": 2.62, "resistivity_times_mean_free_path_1e-16_ohm_m2": 32.6, "lowest_plasma_frequency_eV": 1.82, "highest_plasma_frequency_eV": 2.22, "resistivity_times_mean_free_path_along_best_axis_1e-16_ohm_m2": 29.0, "resistivity_times_mean_free_path_along_worst_axis_1e-16_ohm_m2": 39.9}, "ground_state": {"method": "r²SCAN", "program": "dft", "energy_above_hull_meV_per_atom": 47, "magnetic_order": "none"}, "notes_on_the_results": {"notes": ["The plasma frequency is 2.22 eV at 15° from [10−1], 2.15 along b and 1.82 at 33° from the normal to the ab plane, with a root mean square of 2.07. On their own k-mesh, these sums have 0.75 states per eV and atom at the Fermi level.", "The resistivity times λ is 29.0 × 10⁻¹⁶ Ω m² at 12° from [10−1], 30.8 along b and 39.9 at 30° from the normal to the ab plane, with a harmonic mean of 32.6."]}, "run_times": {"this_property": ["r²SCAN single point with band energies, 7 runs (11 atoms, 144 k-points): from 16 s (bands at 70 k-points) to 36 s (bands at 1,352 k-points) on 16 vCPUs (AMD EPYC), summing to 3.1 min.", "BoltzTraP2, band interpolation and Boltzmann transport, 4 runs (11 atoms, 6 bands): from 3 s (70 irreducible k-points) to 7 s (1,352 irreducible k-points) on 4 vCPUs (AMD EPYC), summing to 17 s.", "Together these used 52 vCPU-minutes."]}}